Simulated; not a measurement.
{"formula": "MgCu5Au7", "space_group": "Imm2", "property": "plasma frequency and Fermi velocity", "method": {"name": "r²SCAN", "program": "The DFT code and BoltzTraP2 26.3.1", "known_error": "In our tests on 28 metals, its plasma frequencies missed the measured ones by 13% in the median and were mostly too high, most of all in the magnets Fe and FeSn, at 1.7 and 2.6 times the measured."}, "notes": ["BoltzTraP2 interpolated the bands from 1220 irreducible k-points. The sums over the Fermi surface are at 300 K, without spin–orbit coupling. The plasma frequency is Drude's, unscreened. All electrons are taken to have one mean free path λ, which isn't calculated. Correlations that make electrons heavier are left out."], "values": {"plasma_frequency_eV": 6.16, "rms_fermi_velocity_1e5_m_per_s": 9.0, "resistivity_times_mean_free_path_1e-16_ohm_m2": 12.7, "lowest_plasma_frequency_eV": 6.09, "highest_plasma_frequency_eV": 6.28, "resistivity_times_mean_free_path_along_best_axis_1e-16_ohm_m2": 12.3, "resistivity_times_mean_free_path_along_worst_axis_1e-16_ohm_m2": 13.2}, "structure": {"cell": {"a": 5.168, "b": 8.826, "c": 8.989}, "sites": [["Mg", "2a", 0, 0, 0], ["Cu", "2b", 0, 0.5, 0.2623], ["Cu", "8e", 0.248, 0.2545, 0.2526], ["Au", "2a", 0, 0, 0.3474], ["Au", "2a", 0, 0, 0.6763], ["Au", "2b", 0, 0.5, 0.7384], ["Au", "4d", 0, 0.3115, 0.4965], ["Au", "4d", 0, 0.3299, 0.0075]], "relaxed_in": "r²SCAN", "starting_structure": "a calculated one from the Alexandria database"}, "ground_state": {"method": "r²SCAN", "program": "dft", "energy_above_hull_meV_per_atom": 54, "magnetic_order": "none"}, "notes_on_the_results": {"notes": ["The plasma frequency is 6.28 eV along c, 6.11 along a and 6.09 along b, with a root mean square of 6.16. On their own k-mesh, these sums have 0.28 states per eV and atom at the Fermi level.", "The resistivity times λ is 12.3 × 10⁻¹⁶ Ω m² along c, 12.7 along a and 13.2 along b, with a harmonic mean of 12.7."]}, "run_times": {"this_property": ["r²SCAN single point with band energies, 8 runs (13 atoms, 256 k-points): from 19 s (bands at 71 k-points) to 96 s (bands at 610 k-points) on 16 vCPUs (Intel Xeon), summing to 9.6 min.", "BoltzTraP2, band interpolation and Boltzmann transport, 4 runs (13 atoms, 6 bands): from 9 s (71 irreducible k-points) to 19 s (1,220 irreducible k-points) on 4 vCPUs (Intel Xeon), summing to 51 s.", "Together these used 2.6 vCPU-hours."]}}